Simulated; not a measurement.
{"formula": "VAu4", "space_group": "I4/m", "property": "phonon-limited electrical resistivity", "method": {"name": "Harmonic phonons and their coupling to each spin's electrons by linear response in PBEsol, without spin–orbit coupling, and then the Boltzmann equation with the spins held in the ground state's order, whose result our own script scales to the converged plasma energies", "program": "dft", "known_error": "It leaves out magnons and disorder of the spins, and in our tests it gave 0.24 to 0.79 times the measured resistivities of seven magnets that are ordered at 300 K, and Fe's current a polarisation of 21%, against 77% measured in a film (arXiv:2412.20531)."}, "notes": ["The mesh of phonons stands for a supercell 12 Å wide.", "The resistivity that is given without an axis is the inverse of the conductivity's mean over directions, any mean free path is a mean too, and each plasma energy a root mean square.", "Magnons and disorder of the spins are left out. They add to the resistivity and mix the two spins' currents, the more so the nearer the ordering temperature is, which isn't calculated here. Spin–orbit coupling, which mixes the spins, is left out too, and may matter with Au.", "A magnet's phonons are interpolated plainly, with no correction from the mesh for the Fermi surface, which can put λ a fifth or more off.", "These numbers are for spins that are held in order, which can itself make directions differ. If the real crystal orders only below 300 K, or not at all, then at 300 K its current isn't polarised, and any disordered moments may scatter more than the phonons do.", "It's in PBEsol since we don't run r²SCAN's linear response on magnets.", "The remaining notes are on the crystal's structure and ground state.", "r²SCAN can give a metal moments that are too large, or that the real one lacks, and can choose the wrong order."], "caution": "Some of these results are doubtful; see the notes after them.", "values": {"resistivity_300K_microohm_cm": 48, "principal_resistivity_300K_microohm_cm": [35, 46, 80], "current_weighted_mean_free_path_300K_nm": 4.5, "size_of_the_currents_spin_polarisation_percent": 0, "carriers_by_spin": {"each": {"plasma_energy_eV": 1.7, "states_at_fermi_level_per_eV_per_atom": 0.48, "electron_phonon_coupling_lambda": 0.23, "transport_electron_phonon_coupling": 0.26}}}, "structure": {"cell": {"a": 6.523, "c": 3.997}, "sites": [["V", "2a", 0, 0, 0], ["Au", "8h", 0.2052, 0.3968, 0]], "relaxed_in": "r²SCAN", "starting_structure": "a calculated one from the Materials Project"}, "measured": ["The measured Curie temperature is 57 K (quoted by He et al., arXiv:2210.14069, 2022)."], "ground_state": {"method": "r²SCAN", "program": "dft", "energy_above_hull_meV_per_atom": 17, "magnetic_order": "antiferromagnetic"}, "notes_on_the_results": {"notes": ["The values aren't for the structure given, but for the one to which it relaxes again in PBEsol, where its volume is 3.8% smaller. The moments within its atoms' spheres are 18% below the ground state's.", "The two spins conduct alike along every direction, so the current isn't polarised.", "Any mean free path isn't scaled to the converged plasma energies, and its convergence wasn't checked. With an eighth of the points on the mesh for the Fermi surface, the resistivity differs by up to 14%. For a spin that carries much of the current, the density of states on the mesh for the Fermi surface is 4% below the converged one, so λ is probably about as much too low. The phonons' own mesh wasn't refined. The phonons were calculated directly at none of the wavevectors that would double the magnetic cell, so an instability there could be missed.", "The remaining notes are on the crystal's structure and ground state.", "In its magnetic order, a distortion strains the crystal by up to 0.4% and shifts atoms by up to 0.02 Å, which is averaged out in the structure that is given."]}, "run_times": {"this_property": ["PBEsol single point (10 atoms, 72 k-points, spin-polarised): 8 s on 4 vCPUs (AMD EPYC).", "PBEsol single point (10 atoms, 648 k-points, spin-polarised): 15 s on 16 vCPUs (AMD EPYC).", "PBEsol relaxation (10 atoms, 240 k-points, spin-polarised, 6 steps): 15 s on 16 vCPUs (AMD EPYC).", "PBEsol DFPT electron–phonon coupling with its ground state and Boltzmann resistivity (10 atoms, 243 k-points, 9-point q-mesh, 4,608-point fine k- and q-mesh, spin-polarised): 2.0 h on 60 vCPUs (Intel Xeon).", "Together these used 123 vCPU-hours."]}}